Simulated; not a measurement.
{"material": "amorphous SiO₂/largely crystalline HfO₂ with an oxide layer of 75% La and 25% Dy", "family": "dipole layers between amorphous silica and largely crystalline hafnia", "design": {"dopant": "La", "codopant": "Dy", "share": 25}, "added_cations_1e14_per_cm2": {"Dy": 1.81, "La": 5.44}, "method": "Learned potentials made this structure. NEP89 quenched the two films, and PET-MAD relaxed them, and then, with every mass set to 25 u, melted the middle of the stack at 5000 K, held it at 3200 K for 4.5 ps, cooled it to 1400 K in 9 ps and then to 100 K, and relaxed it. r²SCAN in our DFT code at 500 eV (PAW, Γ point, dipole correction) then relaxed it for up to 12 steps, towards 0.12 eV/Å. Atoms tagged 0 stayed where the potentials put them, and those tagged 2 moved as one body. The undoped stacks' and crystalline oxides' values were calculated beforehand in our DFT code, with the same PAW files. A threshold shift is the vacuum step of a blank, which is the same stack with a layer of HfO₂, less this stack's. The learned potential is poor for open 4f shells, so it melted Y in place of Dy, and only the DFT relaxation tells the two apart. There Dy is trivalent, with its 4f electrons held in the core, so their levels are left out of the gap.", "check_against_measurements": "This method missed its check: for six elements, differences between mean shifts were 0.32 V off, where 0.25 was allowed and predicting no change gives 0.44. That supports a large change's direction, and not its size. The other quantities are unchecked. Measured with Dy alone, in other stacks: about −0.25 V from a 1 nm cap, of which an unknown share reached the interface (Van Elshocht et al., Journal of Vacuum Science and Technology B 27, 209, 2009).", "limits": "There is no silicon channel, gate metal or fixed charge, and the layer was put at the interface by hand. The potentials have no explicit long-range electrostatics. PET-MAD's energies favour large dipoles more than r²SCAN's do, so it probably exaggerates differences between layers. The slab's free faces can set its gap. The melt's height is fixed by an assumed volume for each oxide, which the added thickness mostly repeats.", "note": "This is one small glass. Its step scatters from glass to glass by 0.6 to 1.2 V, depending on the layer, so only the mean of many is a prediction. A state's shares are as our DFT code divides it among the atoms, and another division would give other shares.", "caution": "Some of these results are doubtful; see the notes after them.", "zero_of_the_shifts": "The blank only adds HfO₂ to HfO₂, which should shift nothing, yet its vacuum step lies 0.26 ± 0.05 V from that of the stack with no layer, for an unknown cause. So the zero of these shifts is unsure by about that much, and those from the blank were mostly more negative than the measured ones.", "threshold_shift_of_all_cells_V": {"mean": -0.62, "standard_error": 0.06, "cells": 127, "mean_from_the_stack_with_no_layer": -0.359}, "r2SCAN": {"vacuum_step_hafnia_less_silica_eV": -1.304, "slab_gap_eV": 3.892, "highest_filled_state_shares": {"O": 0.95, "Si": 0.0, "Hf": 0.03, "Dy": 0.0, "La": 0.01}, "lowest_empty_state_shares": {"O": 0.41, "Si": 0.0, "Hf": 0.59, "Dy": 0.0, "La": 0.0}, "threshold_shift_V": -0.371, "largest_force_left_eV_per_angstrom": 0.296, "dopants": {"Dy": {"effective_coordination_number": 5.51, "oxygen_bond_angstrom": 2.257, "share_of_its_oxygens_on_Si": 0.18, "share_of_its_oxygens_on_Hf": 0.73}, "La": {"effective_coordination_number": 4.97, "oxygen_bond_angstrom": 2.403, "share_of_its_oxygens_on_Si": 0.52, "share_of_its_oxygens_on_Hf": 0.52}}, "Si_O_Si_bridges": 41, "oxygens_on_one_Si": 14, "O_O_bonds": 0}, "structure_from_the_learned_potentials": {"cell_angstrom": [10.5, 10.5, 30.0], "elements": "O O O Si O O O Si Si Si O O O O Si O O O O O O O O O O Si Si O O O Si Si O Si O O Si O O O Si Si Si O Si O O Si O O O O O O O O Si O Si O O Si Si O Si O Si Si O Si O O O Hf O O Hf O O Hf O O O Hf O O Hf Hf Hf O O Hf Hf O O O Hf Hf O O O O O O O Hf O Hf Hf Hf O O O O O O O Hf O O Hf O O Hf O Hf O O O Hf Hf O Hf O O O O O O O O Hf Hf O O O Dy La O O O La O O La La La La O O O Dy O O", "tags": "10011101101011011000001010011010111000100000101001110010001011000011011122122111111212222111221121222212211112121222111122112111111121211222212111111111111111111111", "positions_angstrom": [[6.902, 9.698, 9.955], [8.244, 7.063, 5.421], [1.873, 1.411, 7.24], [4.403, 5.992, 14.483], [5.474, 7.148, 14.372], [2.683, 2.751, 13.104], [1.326, 9.439, 7.51], [7.677, 6.226, 11.238], [10.22, 2.88, 9.904], [7.905, 9.722, 8.717], [7.862, 2.696, 12.286], [9.821, 8.393, 6.699], [9.147, 6.124, 11.856], [10.416, 2.249, 13.37], [4.308, 3.884, 6.63], [1.628, 2.084, 15.447], [5.966, 3.04, 10.288], [9.495, 9.501, 9.046], [7.973, 9.884, 5.506], [5.726, 4.216, 5.906], [7.394, 2.097, 5.774], [3.8, 10.243, 7.735], [8.703, 0.424, 13.24], [7.485, 3.846, 7.823], [7.564, 6.029, 9.611], [7.238, 3.66, 6.21], [0.405, 1.994, 6.99], [0.875, 3.71, 10.635], [6.716, 5.049, 11.878], [1.698, 5.361, 7.976], [8.1, 3.969, 16.632], [2.68, 9.256, 8.357], [3.713, 3.899, 10.894], [3.107, 8.208, 10.984], [9.721, 1.632, 10.876], [7.784, 0.582, 7.836], [1.443, 4.853, 6.446], [3.001, 4.612, 5.935], [5.325, 3.13, 12.928], [8.394, 4.509, 5.431], [8.338, 4.94, 8.681], [3.43, 1.327, 7.63], [1.965, 6.646, 8.916], [0.536, 7.417, 8.973], [6.095, 8.894, 11.125], [4.382, 4.26, 8.234], [9.043, 4.01, 9.772], [0.031, 8.687, 8.102], [7.431, 8.528, 7.678], [2.467, 9.382, 9.996], [9.51, 3.428, 17.241], [5.798, 9.898, 12.319], [0.649, 3.451, 6.353], [0.347, 5.81, 5.643], [4.692, 8.198, 10.651], [4.195, 2.248, 6.543], [9.213, 5.822, 5.958], [9.158, 5.789, 7.585], [6.564, 3.453, 11.758], [9.852, 1.128, 6.11], [7.044, 7.664, 11.621], [1.293, 2.824, 14.013], [8.248, 0.815, 6.282], [3.086, 7.684, 8.297], [8.273, 8.459, 6.263], [10.147, 2.132, 8.385], [3.807, 3.751, 12.496], [4.486, 3.292, 9.585], [3.798, 1.894, 9.102], [9.167, 1.685, 12.385], [2.666, 8.289, 12.512], [2.44, 6.673, 10.495], [9.13, 1.018, 22.303], [5.206, 9.855, 23.004], [1.859, 6.155, 20.78], [3.932, 2.712, 24.201], [5.405, 6.176, 22.691], [0.668, 6.028, 16.999], [9.484, 7.868, 21.898], [5.844, 2.842, 15.282], [1.595, 1.194, 18.478], [4.178, 4.387, 18.392], [4.516, 6.044, 20.468], [2.826, 7.738, 23.948], [9.605, 5.832, 20.418], [1.038, 4.388, 22.508], [5.299, 2.642, 22.661], [7.759, 0.976, 23.839], [0.368, 6.385, 22.491], [3.738, 10.021, 15.267], [6.641, 3.362, 17.296], [2.353, 0.886, 20.445], [2.585, 4.391, 23.81], [3.386, 9.693, 24.396], [8.917, 3.863, 22.097], [0.795, 2.298, 20.778], [10.467, 2.587, 22.768], [0.5, 6.251, 18.981], [6.005, 8.124, 23.493], [6.854, 5.963, 24.188], [3.792, 4.296, 22.165], [6.32, 4.361, 22.284], [6.3, 2.909, 20.246], [8.72, 9.497, 23.801], [1.131, 8.333, 23.038], [3.179, 4.504, 20.172], [8.663, 9.684, 20.49], [5.356, 9.569, 19.166], [7.692, 4.419, 20.537], [7.98, 7.597, 23.362], [4.156, 0.523, 18.135], [9.128, 2.646, 24.32], [6.492, 1.018, 15.319], [1.454, 2.721, 24.373], [1.556, 6.147, 24.252], [1.11, 0.73, 22.832], [7.213, 6.705, 21.651], [8.192, 7.641, 19.992], [0.831, 10.013, 20.566], [3.431, 9.711, 20.267], [10.217, 9.826, 22.239], [3.859, 7.766, 22.289], [1.433, 4.275, 18.875], [0.066, 2.598, 18.851], [6.143, 0.033, 24.579], [5.101, 2.384, 18.503], [3.132, 6.56, 15.359], [5.836, 9.318, 21.043], [6.863, 8.311, 18.623], [3.229, 7.702, 20.227], [8.001, 1.027, 20.057], [8.283, 9.215, 15.599], [7.892, 4.289, 23.686], [4.299, 7.918, 18.532], [6.423, 0.914, 22.274], [1.645, 7.875, 18.98], [7.868, 3.271, 15.17], [6.653, 2.728, 24.169], [9.284, 6.022, 23.698], [3.809, 0.916, 22.325], [4.011, 6.004, 24.21], [2.834, 0.675, 16.542], [2.685, 1.112, 23.972], [7.321, 5.774, 19.195], [9.577, 7.713, 18.468], [4.939, 4.764, 15.413], [0.304, 9.605, 18.467], [2.3, 4.56, 16.441], [3.729, 5.25, 13.142], [9.395, 0.868, 18.515], [3.649, 2.479, 20.057], [8.899, 0.833, 15.469], [1.095, 4.393, 14.322], [7.908, 5.557, 16.516], [6.075, 9.408, 14.426], [5.735, 6.236, 17.707], [9.423, 7.211, 15.793], [0.756, 5.752, 12.26], [1.254, 9.776, 16.412], [8.823, 2.913, 19.816], [4.222, 2.397, 16.479], [2.193, 8.432, 14.65], [6.522, 0.77, 18.809], [0.419, 7.32, 14.138]]}, "structure_after_r2SCAN": {"cell_angstrom": [10.5, 10.5, 30.0], "elements": "O O O Si O O O Si Si Si O O O O Si O O O O O O O O O O Si Si O O O Si Si O Si O O Si O O O Si Si Si O Si O O Si O O O O O O O O Si O Si O O Si Si O Si O Si Si O Si O O O Hf O O Hf O O Hf O O O Hf O O Hf Hf Hf O O Hf Hf O O O Hf Hf O O O O O O O Hf O Hf Hf Hf O O O O O O O Hf O O Hf O O Hf O Hf O O O Hf Hf O Hf O O O O O O O O Hf Hf O O O Dy La O O O La O O La La La La O O O Dy O O", "tags": "10011101101011011000001010011010111000100000101001110010001011000011011122122111111212222111221121222212211112121222111122112111111121211222212111111111111111111111", "positions_angstrom": [[6.9, 9.672, 9.945], [8.244, 7.063, 5.421], [1.873, 1.411, 7.24], [4.053, 5.742, 14.298], [5.257, 6.767, 14.374], [2.496, 2.55, 12.911], [1.326, 9.439, 7.51], [7.408, 6.167, 11.311], [10.14, 2.764, 9.893], [7.905, 9.722, 8.717], [7.727, 2.763, 12.155], [9.821, 8.393, 6.699], [8.721, 5.941, 12.205], [10.18, 1.889, 13.101], [4.308, 3.884, 6.63], [1.285, 1.994, 15.144], [5.919, 3.029, 10.201], [9.495, 9.501, 9.046], [7.973, 9.884, 5.506], [5.726, 4.216, 5.906], [7.394, 2.097, 5.774], [3.8, 10.243, 7.735], [8.28, 0.277, 12.884], [7.485, 3.846, 7.823], [7.55, 5.97, 9.68], [7.238, 3.66, 6.21], [0.405, 1.994, 6.99], [0.83, 3.342, 10.778], [6.337, 5.036, 11.824], [1.698, 5.361, 7.976], [7.628, 3.777, 16.262], [2.68, 9.256, 8.357], [3.568, 3.867, 10.753], [3.112, 8.192, 10.977], [9.344, 1.546, 10.638], [7.784, 0.582, 7.836], [1.443, 4.853, 6.446], [3.001, 4.612, 5.935], [5.086, 2.995, 12.764], [8.394, 4.509, 5.431], [8.338, 4.94, 8.681], [3.43, 1.327, 7.63], [1.965, 6.646, 8.916], [0.536, 7.417, 8.973], [5.982, 8.889, 11.034], [4.382, 4.26, 8.234], [9.256, 4.153, 9.734], [0.031, 8.687, 8.102], [7.431, 8.528, 7.678], [2.449, 9.372, 9.997], [9.066, 3.352, 16.863], [5.478, 9.896, 12.149], [0.649, 3.451, 6.353], [0.347, 5.81, 5.643], [4.659, 8.097, 10.474], [4.195, 2.248, 6.543], [9.213, 5.822, 5.958], [9.158, 5.789, 7.585], [6.364, 3.432, 11.713], [9.852, 1.128, 6.11], [6.887, 7.663, 11.653], [1.006, 2.615, 13.651], [8.248, 0.815, 6.282], [3.086, 7.684, 8.297], [8.273, 8.459, 6.263], [10.147, 2.132, 8.385], [3.564, 3.614, 12.333], [4.454, 3.288, 9.538], [3.798, 1.894, 9.102], [8.846, 1.554, 12.163], [2.832, 8.325, 12.536], [2.388, 6.666, 10.499], [8.549, 0.755, 21.784], [4.626, 9.591, 22.484], [1.185, 5.956, 20.284], [3.352, 2.449, 23.682], [4.825, 5.912, 22.172], [0.015, 5.897, 16.407], [8.876, 7.624, 21.351], [5.443, 2.521, 15.015], [0.962, 0.986, 17.95], [3.582, 4.14, 17.944], [3.855, 5.82, 19.963], [2.245, 7.474, 23.428], [8.988, 5.495, 19.892], [0.457, 4.125, 21.989], [4.719, 2.379, 22.142], [7.179, 0.712, 23.32], [-0.212, 6.121, 21.972], [3.321, 9.732, 15.23], [6.192, 3.158, 16.957], [1.943, 0.588, 19.796], [2.005, 4.128, 23.291], [2.806, 9.429, 23.877], [8.356, 3.61, 21.605], [0.334, 2.043, 20.276], [9.887, 2.323, 22.248], [-0.199, 6.064, 18.406], [5.425, 7.86, 22.973], [6.274, 5.699, 23.669], [3.212, 4.032, 21.646], [5.74, 4.097, 21.765], [5.827, 2.607, 19.789], [8.139, 9.233, 23.282], [0.551, 8.069, 22.519], [2.533, 4.293, 19.707], [8.24, 9.515, 19.854], [4.789, 9.309, 18.739], [7.188, 4.242, 20.038], [7.4, 7.333, 22.843], [3.352, 0.366, 18.088], [8.548, 2.382, 23.801], [6.115, 0.704, 15.047], [0.874, 2.458, 23.854], [0.976, 5.883, 23.733], [0.529, 0.466, 22.313], [6.653, 6.388, 21.159], [7.452, 7.497, 19.504], [0.38, 9.753, 20.053], [3.043, 9.383, 20.026], [9.637, 9.562, 21.72], [3.279, 7.502, 21.77], [0.843, 4.102, 18.36], [-0.457, 2.404, 18.412], [5.563, -0.231, 24.059], [4.546, 2.211, 18.169], [2.816, 6.388, 15.164], [5.598, 8.918, 20.5], [6.257, 8.135, 17.993], [2.581, 7.462, 19.717], [7.425, 0.829, 19.467], [7.836, 8.829, 15.057], [7.311, 4.025, 23.167], [3.695, 7.719, 18.062], [5.842, 0.65, 21.755], [1.032, 7.638, 18.402], [7.437, 2.998, 14.839], [6.073, 2.464, 23.65], [8.704, 5.758, 23.179], [3.229, 0.652, 21.806], [3.43, 5.74, 23.691], [2.268, 0.51, 16.261], [2.105, 0.848, 23.452], [6.671, 5.602, 18.739], [8.909, 7.501, 18.092], [4.4, 4.401, 15.144], [-0.412, 9.363, 18.051], [1.721, 4.413, 16.07], [3.396, 5.129, 12.91], [8.778, 0.71, 17.888], [3.126, 2.32, 19.7], [8.505, 0.471, 15.146], [0.712, 4.186, 13.855], [7.409, 5.351, 16.09], [5.499, 9.146, 14.22], [5.174, 6.028, 17.169], [8.773, 6.781, 14.751], [0.464, 5.532, 11.903], [0.648, 9.675, 15.949], [8.295, 2.666, 19.351], [3.846, 1.991, 16.186], [1.778, 8.231, 14.511], [5.889, 0.513, 18.279], [0.236, 7.094, 13.587]]}, "notes_on_the_results": {"known_limit": "Where our DFT code holds a lanthanide's 4f shell in the core, it uses pslibrary's PAW files with an added f projector. That projector was set by agreement with VASP, so a repeat in VASP isn't wholly independent. "}, "run_times": ["melt and quench of 2 cells with the learned potential PET-MAD, 64 runs (164 atoms): 2,838 to 6,521 s each on 4 vCPUs (AMD EPYC, Intel Xeon).", "r²SCAN relaxation in our DFT code, 127 runs (164 atoms): 148 to 838 s each on 16 vCPUs (AMD EPYC, Intel Xeon).", "HSE06 single point in our DFT code, 4 runs (164 atoms): 502 to 893 s each on 16 vCPUs (AMD EPYC, Intel Xeon)."]}